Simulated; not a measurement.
{"formula": "PbTiO3", "space_group": "R-3c", "property": "relaxed structure and formation energy", "method": {"name": "r²SCAN", "program": "dft", "known_error": "On oxides and halides in our tests, it missed measured formation enthalpies by 0.07 eV per atom and volumes by 1% on average. Its competing phases and elements may have used any of our builds. Put on one zero, their energies agreed within 0.13 meV per atom in nine of ten, but about one magnetic run in fifty ended in another state."}, "notes": ["A learned potential took the relaxation's first steps, and DFT finished it. No distortion of lower symmetry was looked for, except any that an order of spins or orbitals brings, so the crystal may be unstable against one.", "The values with spin–orbit coupling rest on a further run, with no atom moved. All the others leave it out. In our tests on four compounds of Pb, formation energies lay 0.12 eV per atom below measured enthalpies on average without the coupling, and 0.03 below with it.", "The hull is built from a list of measured and predicted phases of these elements, in the same method. Most of those were relaxed by a learned potential and then loosely by DFT, which in a few left the potential's cell as it was.", "In our tests the cohesive energies of 22 transition metals missed by 0.4 eV per atom on average, and a compound carries its elements' errors in proportion.", "Without spin–orbit coupling, which lowers free atoms of Tl, Pb, Bi and Po, the cohesive energy is too high.", "The formation energy is relative to fcc Pb, ω-Ti (lower in r²SCAN than its usual form) and O₂ molecules.", "A real form can lie above another if it is made at high pressure or temperature. DFT can also misrank two forms, as r²SCAN puts rutile above anatase, and hcp Co above bcc.", "The gap in r²SCAN is typically 20 to 30% too narrow, by our tests."], "values": {"formation_energy_eV_per_atom": -2.515, "energy_above_hull_meV_per_atom": 29, "cohesive_energy_eV_per_atom": 5.72, "band_gap_eV": 1.87, "gap_is_direct": true, "least_direct_gap_eV": 1.87, "density_g_per_cm3": 8.26, "volume_Å3_per_atom": 12.18, "magnetic_order": "none", "formation_energy_with_spin_orbit_eV_per_atom": -2.445, "band_gap_with_spin_orbit_eV": 1.83, "least_direct_gap_with_spin_orbit_eV": 1.85, "dimensions_of_bonding": 3, "is_polar": false, "nearest_neighbours_Å": {"Ti–O": 1.97, "Pb–O": 2.68}, "neighbours": {"Pb": "12 O (3 at 2.68, 6 at 2.78 and 3 at 2.89 Å) [PbO₁₂ cuboctahedron]", "Ti": "6 O at 1.97 Å [TiO₆ octahedron]", "O": "2 Ti at 1.97 Å (174° apart) and 4 Pb (1 at 2.68, 2 at 2.78 and 1 at 2.89 Å)"}, "shortest_distances_of_other_pairs_Å": {"Pb–Ti": 3.4, "Pb–Pb": 3.93, "Ti–Ti": 3.93}, "lowest_mixture_of_other_formulas": [{"formula": "PbTi3O7", "space_group": "P2_1/m", "share_of_atoms": 0.733, "formation_energy_eV_per_atom": -2.979, "structure_is_from": "the Materials Project"}, {"formula": "PbO", "space_group": "P4/nmm", "share_of_atoms": 0.267, "formation_energy_eV_per_atom": -1.248, "structure_is_from": "the Materials Project"}], "energy_above_that_mixture_meV_per_atom": 3}, "measured": ["Measured at 823 K, in space group Pm-3m: a = 3.967 Å (Yoshiasa et al., Acta Crystallographica B, 2016; COD 2107532). That crystal was hot, and may have another form when cold. The relaxed one has no thermal expansion. The relaxed volume is 2.4% smaller. The relaxed crystal is less symmetric than the measured one: its atoms are displaced by up to 0.10 Å. The measured crystal has half as many atoms in its primitive cell.", "Measured on PbTiO3 (macedonite, tetragonal perovskite, P4mm): density 7.82 g/cm³.", "Measured on PbTiO3 (P4mm): density 7.9 g/cm³ (single crystal).", "Measured on PbTiO3 (P4mm): formation enthalpy -1194 kJ/mol, or -2.476 eV/atom (298 K, Kubaschewski's thermochemical tables).", "Measured on PbTiO3 (P4mm): formation enthalpy -1195 kJ/mol (298 K).", "Measured on TiPbO3 (P4mm): formation enthalpy -1191 kJ/mol (single crystal, 298 K, Knudsen effusion mass spectrometry with DSC heat capacities).", "Measured on TiPbO3 (P4mm): volume 12.67 Å³/atom (158 K, diffraction).", "Measured on TiPbO3 (P4mm): volume 12.66 Å³/atom (90 K, diffraction).", "Measured on TiPbO3 (P4mm): volume 12.62 Å³/atom (298 K, diffraction)."], "structure": {"cell": {"a": 5.567, "c": 13.618}, "sites": [["Pb", "6a", 0, 0, 0.25], ["Ti", "6b", 0, 0, 0], ["O", "18e", 0.4816, 0, 0.25]], "relaxed_in": "r²SCAN", "before_relaxation": {"source": "a calculated one from the Open Quantum Materials Database", "space_group": "R-3c", "cell": {"a": 5.574, "c": 13.581}, "sites": [["Pb", "6a", 0, 0, 0.25], ["Ti", "6b", 0, 0, 0], ["O", "18e", 0.4667, 0, 0.25]]}}, "notes_on_the_results": {"notes": ["Through its 12 O, Pb shares faces with 6 Pb and 8 Ti, and corners with 12 Pb. Through its 6 O, Ti shares faces with 8 Pb, and corners with 6 Ti (Ti–O–Ti 174°).", "The crystal lies 29 meV per atom above another structure of this formula, a measured one (COD 2107521) in space group P4mm. That structure has a formation energy of −2.544 eV per atom and 13.2 Å³ per atom, and is listed with 5 atoms in its primitive cell. On its own mesh of k-points, that structure's gap is 2.3 eV in r²SCAN.", "No moments survive from a start with parallel spins.", "The band gap is direct, at the zone-boundary point k = (0, 0.5, 1). The conduction bands are as low at Γ, to within 0.01 eV. Here k is in the reciprocal axes of the conventional cell."]}, "run_times": {"relaxation_and_ground_state": ["The learned potential PET-MAD, first guess at the structure, which DFT may not use (10 atoms): 13 s on 4 vCPUs (AMD EPYC).", "r²SCAN single point, 2 runs (10 atoms, 4×4×4 k-mesh): 5 s and 7 s (spin-polarised) on 4 vCPUs (AMD EPYC).", "r²SCAN relaxation (10 atoms, 4×4×4 k-mesh, 6 steps): 10 s on 4 vCPUs (AMD EPYC).", "r²SCAN relaxation (10 atoms, 7×7×7 k-mesh, 2 steps): 7 s on 16 vCPUs (AMD EPYC).", "r²SCAN single point with band energies, 2 runs (10 atoms, 4×4×4 k-mesh): 5 s (bands at 9 k-points) and 11 s (bands at 61 k-points) on 4 vCPUs (AMD EPYC).", "r²SCAN+SOC single point with band energies (10 atoms, 4×4×4 k-mesh, bands at 7 k-points): 10 s on 4 vCPUs (AMD EPYC).", "Together these used 5.9 vCPU-minutes."]}}